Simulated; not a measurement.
{"step": "SiF2CH3* → CH3* + SiF2*", "face": "Mo₅Si₃(110)", "about": "Part of a network of reactions for the thermal atomic layer deposition of Mo5Si3 on itself. The slab was cut from the crystal at rev-vdW-DF2's lattice (a = 9.661, c = 4.905 Å), and is 6.8 Å thick, with its lowest 39% of atoms held and Si outermost. In rev-vdW-DF2 it had the lowest surface energy of 18 endings of 3 low-index faces that aren't polar, each in its smallest cell, at chemical potentials midway between those of the film's equilibria with its two neighbouring solids. In rev-vdW-DF2's tests of this slab with Cl, CO and an adatom, a finer k-mesh than the energies' moved an energy of adsorption by up to 0.01 eV (0.7%), a wider cell (where the site was the same) by 0.010 eV (0.5%), and more held layers by 0.11 eV (5.8%), where the percentages are of those energies' mean size.", "method": "Plane-wave PAW DFT in our DFT code. rev-vdW-DF2 made the structures and vibrations, from starts that learned potentials proposed, and r²SCAN+rVV10, optB88-vdW and RPBE are single points on those structures. optB88-vdW is close kin to rev-vdW-DF2, so their agreement shows little, and RPBE has no dispersion, so it binds large fragments too weakly. A star marks what is adsorbed. Each fragment is alone in its cell on a clean face, where a film that grows is crowded and rough. Energies are electronic, with no zero-point energy unless they say so. The slab is Mo30Si24, with its lowest 21 atoms held, in a cell of 1.01 nm² by 25 Å, with a dipole correction. Its k-mesh is 2×2 shifted for structures and 3×3 for energies, which are extrapolated from a Gaussian smearing of 0.2 eV. Each energy had a search for lower electronic states. rev-vdW-DF2's also tested for a magnet, and the other methods have spin only where it found one. Wavenumbers are with the slab held still, so by the reduced mass the stretch of a bond to one of its atoms is too low, by up to about half where that atom is much the lighter. Reactants and products are each at their lowest found, and apart, from runs that aren't among those timed here. Atoms count as bonded within 1.22 times the sum of their covalent radii plus 0.1 Å, and hollows of different stacking aren't told apart.", "search": "The learned potential PET-MAD began 18 scans and 40 guesses with the bonds half made, and refined the lowest, which it also tried at 24 other places. Another learned potential climbed from 32 copies of the lowest tops. DFT tried 2 of the lowest paths, and a lower one may exist. Moves between sites and conformers are taken to be faster than the step. One calculator jumped between all these structures, which is the likely cause of any warning on its trajectory's energy.", "known_errors": ["Against 15 barriers of small molecules on Ru, Rh, Ir and NiAl, derived from measurements (three are those of functionals that match molecular beams, one of them RPBE), the mean absolute error was 0.41 eV (46% of the mean size) in rev-vdW-DF2, 0.50 (55%) in r²SCAN+rVV10, 0.35 (39%) in optB88-vdW and 0.16 (18%) in RPBE. On average rev-vdW-DF2 put the 7 from the gas 0.56 eV (77%) too low, the 5 splittings on the surface 0.29 eV (31%) too low and the 3 recombinations 0.28 eV (22%) too high. In rev-vdW-DF2, 29 differences between them of over 0.2 eV (0.87 on average) were 58% off, and 86% had the right sign. So rev-vdW-DF2 missed our pass mark (0.2 eV and 25%, with differences under 50% off and 85% right in sign). RPBE met it. Trends between faces are barely tested. No measured case had a halogen, a precursor or a large ligand, or was on Mo or a silicide.", "A random 162 steps were searched again on PET-MAD alone, about three times as hard and from another seed. In rev-vdW-DF2 its top was over 0.1 eV lower (about 14% of a typical barrier) in 24, and that much higher in 11. Only 10 of the lower ones were converged saddles that lead to the products, and those were at most 0.5 eV lower.", "As a test of the program alone, VASP made r²SCAN+rVV10 single points on the same structures for 1099 steps of smaller fragments without spin. Its barriers differed from our DFT code's by a mean 0.004 eV (0.6% of their mean size), and by at most 0.03."], "outcome": "The top is a saddle that was converged on DFT's forces, with a negative curvature along its mode. DFT relaxations from its two sides gave the structures before and after it. Those could stop at 0.05 eV/Å, so either may be a shelf and no true minimum.", "top_above_the_reactants_eV": {"rev-vdW-DF2": 1.1, "r²SCAN+rVV10": 1.12, "optB88-vdW": 1.19, "RPBE": 1.0, "range": "0.19 eV, 17% of their mean size (0.09 eV without RPBE)"}, "reaction_energy_eV": {"rev-vdW-DF2": -0.04, "r²SCAN+rVV10": 0.02, "optB88-vdW": 0.03, "RPBE": 0.03, "range": "0.07 eV, of values near zero (0.07 eV without RPBE)", "signs": "too near zero to tell"}, "rates": {"about": "By transition-state theory, at kT/h over the highest in free energy of the top and the two sides, with no tunnelling, diffusion or count of equivalent paths. Where two fragments meet, a constant is per site, and is to be multiplied by both coverages. The adsorbate's atoms vibrate harmonically on a rigid slab, with imaginary modes and those under 50 cm⁻¹ raised to that, which understates the entropy of what is loosely bound.", "°C": [200, 300, 400], "forward": {"rev-vdW-DF2_zero_point_change_to_the_top_eV": -0.03, "rev-vdW-DF2_prefactor_over_the_top_at_300_°C_per_s": "2.9e+12", "log10_rate_constant_per_s": {"rev-vdW-DF2": [1.1, 3.1, 4.5], "r²SCAN+rVV10": [0.9, 2.9, 4.3], "optB88-vdW": [0.1, 2.3, 3.8], "RPBE": [2.1, 4.0, 5.2], "range": [2.0, 1.7, 1.4], "range_without_RPBE": [1.0, 0.8, 0.7]}}, "backward": {"rev-vdW-DF2_zero_point_change_to_the_top_eV": 0.0, "rev-vdW-DF2_prefactor_over_the_top_at_300_°C_per_s": "6.0e+12", "log10_rate_constant_per_s": {"rev-vdW-DF2": [0.6, 2.8, 4.3], "r²SCAN+rVV10": [1.0, 3.1, 4.5], "optB88-vdW": [0.4, 2.6, 4.1], "RPBE": [2.4, 4.3, 5.5], "range": [2.0, 1.7, 1.4], "range_without_RPBE": [0.6, 0.5, 0.4]}}}, "in_rev-vdW-DF2": {"apart": {"SiF2CH3*": "Si to 2 Mo; F to 1 Mo", "CH3*": "C to 2 Mo; H to 1 Mo", "SiF2*": "Si to 2 Mo"}, "along_the_path": {"before": {"eV_against_the_top_on_the_structures_mesh": -1.08, "parting_C1–Si5_Å": 1.87, "bonded": "Si to 2 Mo; F to 1 Mo"}, "top": {"eV_against_the_top_on_the_structures_mesh": 0.0, "parting_C1–Si5_Å": 2.11, "bonded": "C to 1 Si; Si to 1 Mo and 1 Si"}, "after": {"eV_against_the_top_on_the_structures_mesh": -1.25, "parting_C1–Si5_Å": 3.87, "bonded": "C to 1 Si; Si to 2 Mo"}}, "at_the_top": {"bonds_to_the_slab_Å": {"C1–Si(s)": [2.28], "Si5–Mo(s)": [2.47], "Si5–Si(s)": [2.6]}, "own_bonds_Å": {"C1–H2": 1.11, "C1–H3": 1.1, "C1–H4": 1.1, "C1–Si5": 2.11, "Si5–F6": 1.62, "Si5–F7": 1.62}, "bader_charge_e": -0.35, "bader_charges_e": {"C1": -0.75, "H2": 0.09, "H3": 0.05, "H4": 0.05, "Si5": 1.94, "F6": -0.86, "F7": -0.86}, "work_function_eV": {"clean": 4.92, "with_it": 4.91}, "d_band_centre_of_the_bonded_atoms_when_clean_eV": -0.32, "largest_move_of_a_slab_atom_Å": 0.13, "wavenumbers_cm-1": "230i 47 81 110 161 181 205 239 308 382 390 608 700 786 826 1204 1361 1375 2886 2959 3045", "structure_Å": "C1 0.00 0.00 2.30; H2 -0.66 0.19 3.17; H3 0.75 -0.74 2.60; H4 0.49 0.98 2.17; Si5 -1.74 -0.90 1.53; F6 -2.81 -0.28 2.58; F7 -1.38 -2.33 2.21; Si(s) 0.19 -0.03 0.03; Mo(s) -2.12 -0.67 -0.89"}}, "run_times": ["a search for a fragment's poses with the learned potential PET-MAD (61 atoms): 423 s on 16 vCPUs (AMD EPYC).", "a search for a step's saddles with the learned potential PET-MAD (61 atoms): 1,362 s on 16 vCPUs (AMD EPYC).", "rev-vdW-DF2 search for a saddle and its ends in our DFT code, with the learned potential PET-MAD choosing the steps (61 atoms): 742 s on 16 vCPUs (AMD EPYC).", "rev-vdW-DF2 relaxation of a slab in our DFT code (54 atoms): 20 s on 16 vCPUs (AMD EPYC).", "rev-vdW-DF2 single point on a slab in our DFT code, with a search for lower electronic states, 3 runs (54 to 61 atoms): 17 to 303 s each on 16 vCPUs (AMD EPYC, Intel Xeon).", "r²SCAN+rVV10 single point on a slab in our DFT code, with a search for lower electronic states, 2 runs (54 to 61 atoms): 51 to 134 s each on 16 vCPUs (AMD EPYC).", "optB88-vdW single point on a slab in our DFT code, with a search for lower electronic states, 2 runs (54 to 61 atoms): 41 to 50 s each on 16 vCPUs (AMD EPYC, Intel Xeon).", "RPBE single point on a slab in our DFT code, with a search for lower electronic states, 2 runs (54 to 61 atoms): 35 to 41 s each on 16 vCPUs (AMD EPYC, Intel Xeon).", "searches for saddles and their ends with a learned potential, and not DFT (61 atoms): 20 s on one shared H100.", "rev-vdW-DF2 force constants of an adsorbate by finite differences in our DFT code, 2 runs (61 atoms): 238 to 322 s each on 16 vCPUs (AMD EPYC, Intel Xeon)."]}